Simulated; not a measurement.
{"formula": "Gd6FeCl10", "space_group": "P-1", "property": "refractive index and optical absorption", "method": {"name": "r²SCAN+rVV10 by independent particles, moved to HSE06's gap, without excitons, local fields, phonons or spin–orbit coupling", "program": "dft", "known_error": "We have no test on magnets, and in our tests on 54 other crystals with direct gaps over 1.2 eV, it missed the refractive index measured below the gap by 3% on average."}, "notes": ["In a magnet one shift for all transitions is crude, and those within an ion's own shell, which colour many such crystals, are missing. r²SCAN+rVV10 misplaces the f levels of Gd, so the transitions from or to them are unreliable.", "HSE06 can hold up moments and open a false gap in a compound that is really a metal, as many with one d electron or a mixed valence are.", "The onsets share the error of HSE06's gap. In our tests on 44 magnetic insulators of 3d metals, HSE06 missed the measured gap, mostly an edge of absorption, by 0.7 eV on average, and was usually too wide.", "The remaining notes are on the crystal's structure and ground state.", "Without a U, the gap in r²SCAN+rVV10 of a compound with moments on an open d shell can be several times too narrow.", "r²SCAN+rVV10 can choose the wrong magnetic order, or give one to a crystal that really has none.", "r²SCAN puts the magnetic metals Cr, Fe and Co too low in energy beside many of their compounds, so this crystal's energy above the hull may be too high."], "values": {"refractive_index_at_long_wavelengths": 2.36, "electronic_permittivity": 5.58, "refractive_index_at_589_nm": 2.5, "refractive_index_at_589_nm_by_polarisation": {"at 11° from b": 2.2, "at 30° from a": 2.45, "at 16° from c": 2.82}, "birefringence_at_long_wavelengths": 0.17, "birefringence_at_589_nm": 0.619, "abbe_number": null, "onset_of_direct_absorption_at_1_per_μm_eV": 1.04, "onset_above_band_gap_eV": 0.04, "onset_of_direct_absorption_at_10_per_μm_eV": 1.91, "direct_absorption_at_589_nm_per_μm": 9.7, "efficiency_of_an_ideal_solar_cell_0.5_μm_thick_by_direct_absorption_percent": 25.0}, "structure": {"cell": {"a": 7.101, "b": 8.722, "c": 8.688, "alpha": 110.16, "beta": 97.35, "gamma": 107.43}, "sites": [["Gd", "2i", 0.0206, 0.6939, 0.8977], ["Gd", "2i", 0.1285, 0.0477, 0.7542], ["Gd", "2i", 0.3866, 0.1567, 0.2036], ["Fe", "1a", 0, 0, 0], ["Cl", "2i", 0.0954, 0.3723, 0.8309], ["Cl", "2i", 0.1857, 0.7294, 0.6334], ["Cl", "2i", 0.2598, 0.0812, 0.4622], ["Cl", "2i", 0.3743, 0.4774, 0.287], ["Cl", "2i", 0.4479, 0.8245, 0.0782]], "relaxed_in": "r²SCAN+rVV10", "starting_structure": "a guess, made by putting other elements into another crystal's structure, and relaxing or resizing it with learned potentials"}, "ground_state": {"method": "r²SCAN+rVV10", "program": "dft", "energy_above_hull_meV_per_atom": 3, "magnetic_order": "antiferromagnetic"}, "notes_on_the_results": {"notes": ["Every transition is moved up by 0.50 eV, which makes the least direct gap 1.02 eV, as in HSE06. The band gap in HSE06 is 0.99 eV, and without phonons nothing is absorbed between the two.", "The transition across r²SCAN+rVV10's least direct gap is forbidden or nearly so: its Kane energy 2|p|²/m is under 0.01 eV. The first transition at that point whose mean Kane energy is 1 eV or more lies 2.64 eV higher.", "Some polarisation reaches 1 per μm at 1.02 eV, and at 1.82 eV all of them do, a spread of 0.80 eV. The first polarisation lies at 14° from a and the last at 62° from c, 78° apart. In between, the strongest absorption falls back to 0.01 per μm, at 1.16 eV.", "Up to 8 eV, the mean ε₂, smoothed by 0.1 eV, has peaks of 1.5 at 1.3 eV, 1.9 at 2.1 eV, 4.7 at 3.6 eV and 4.2 at 4.9 eV.", "Light of 589 nm lies above the direct gap, so the index there is the real part of a complex one, which we haven't tested and which can change fast with the wavelength. The mean index doesn't rise from 656 nm to 486, where it is 2.75 and 2.66, so it has no Abbe number.", "Sunlight (AM1.5G) offers 48.5 mA/cm² above the band gap of 0.99 eV, of which a film 500 nm thick on a mirror, with no reflection at its front, absorbs 38.9. With only the radiative loss of a perfect absorber with that gap, a film's efficiency would be 25.0%."]}, "run_times": {"this_property": ["HSE06 single point with band energies, 2 runs (34 atoms, 6 k-points, bands at 6 k-points, spin-polarised): 84 s to 2.2 min each on 32 vCPUs (Intel Xeon).", "PBEsol+U single point, 6 runs (34 atoms, 4 k-points, spin-polarised): 33 to 58 s each on 4 vCPUs (Intel Xeon), summing to 4.7 min.", "PBEsol+U search for the lowest filling of the orbitals (34 atoms, 4 k-points, spin-polarised, light settings): 3.9 min on 4 vCPUs (Intel Xeon).", "r²SCAN+rVV10 single point with independent-particle optics (34 atoms, 60 k-points, 514 bands, k·p interpolation between the k-points, spin-polarised): 13 min on 16 vCPUs (Intel Xeon).", "r²SCAN+rVV10 single point with independent-particle optics (34 atoms, 60 k-points, 1 k-point for the optics, 206 empty bands, spin-polarised): 9.3 min on 16 vCPUs (Intel Xeon).", "Together these used 8.3 vCPU-hours."]}}